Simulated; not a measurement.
{"formula": "IrV2S4", "space_group": "C2/m", "property": "plasma frequency and Fermi velocity", "method": {"name": "r²SCAN", "program": "The DFT code and BoltzTraP2 26.3.1", "known_error": "In our tests on 28 metals, its plasma frequencies missed the measured ones by 13% in the median and were mostly too high, most of all in the magnets Fe and FeSn, at 1.7 and 2.6 times the measured."}, "notes": ["BoltzTraP2 interpolated the bands from 484 irreducible k-points. The sums over the Fermi surface are at 300 K, without spin–orbit coupling, averaged over magnetic domains. The plasma frequency is Drude's, unscreened. All electrons are taken to have one mean free path λ, which isn't calculated. Correlations that make electrons heavier are left out.", "These are the figures of the magnetic order that is given, and can change much with that order.", "The remaining notes are on the crystal's structure and ground state.", "Without a U, r²SCAN can turn an insulating sulfide or selenide with moments into a metal, as r²SCAN did GaV₄S₈ in our tests, though most such metals had no gap in HSE06 either.", "r²SCAN can give a metal moments that are too large, or that the real one lacks, and can choose the wrong order."], "caution": "Some of these results are doubtful; see the notes after them.", "structure": {"cell": {"a": 12.207, "b": 3.466, "c": 5.962, "beta": 115.46}, "sites": [["Ir", "2a", 0, 0, 0], ["V", "4i", 0.2682, 0, 0.3107], ["S", "4i", 0.1108, 0, 0.4391], ["S", "4i", 0.3679, 0, 0.0219]], "relaxed_in": "r²SCAN", "starting_structure": "a calculated one from the Alexandria database"}, "values": {"plasma_frequency_eV": 1.22, "rms_fermi_velocity_1e5_m_per_s": 1.87, "resistivity_times_mean_free_path_1e-16_ohm_m2": 66.5, "lowest_plasma_frequency_eV": 1.12, "highest_plasma_frequency_eV": 1.34, "resistivity_times_mean_free_path_along_best_axis_1e-16_ohm_m2": 55.0, "resistivity_times_mean_free_path_along_worst_axis_1e-16_ohm_m2": 76.2}, "ground_state": {"method": "r²SCAN", "program": "dft", "energy_above_hull_meV_per_atom": 79, "magnetic_order": "antiferromagnetic"}, "notes_on_the_results": {"notes": ["The plasma frequency is 1.34 eV along [10−1], 1.18 at 20° from the normal to the ab plane and 1.12 along b, with a root mean square of 1.22. On their own k-mesh, these sums have 0.26 states per eV and atom at the Fermi level.", "The resistivity times λ is 55.0 × 10⁻¹⁶ Ω m² at 3° from [10−1], 72.5 along b and 76.2 at 23° from the normal to the ab plane, with a harmonic mean of 66.5.", "In this method it has few carriers, whose number rests on a slight overlap of the bands, so these figures are only rough.", "The remaining notes are on the crystal's structure and ground state.", "In its magnetic order, a distortion shifts atoms by up to 0.02 Å, which is averaged out in the structure that is given."]}, "run_times": {"this_property": ["r²SCAN single point with band energies, 3 runs (14 atoms, 432 k-points, spin-polarised): from 30 s (bands at 320 k-points) to 62 s (bands at 484 k-points) on 16 vCPUs, summing to 2.1 min.", "BoltzTraP2, band interpolation and Boltzmann transport, 2 runs (14 atoms, 8 bands): 3 s (170 irreducible k-points) and 3 s (484 irreducible k-points) on 4 vCPUs (AMD EPYC).", "Together these used 33 vCPU-minutes."]}}